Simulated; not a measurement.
{"formula": "Lu2Si2O7", "space_group": "P2_1/c", "property": "Seebeck coefficient against doping and temperature", "of": {"carriers": "holes"}, "method": {"name": "Boltzmann equation at a constant relaxation time, on r²SCAN's bands with spin–orbit coupling", "program": "The DFT code and BoltzTraP2 26.3.1", "known_error": "In our only tests with gaps over 1 eV in r²SCAN, on three oxides and TiCoSb, whose gaps reach 2.2 eV, it fell short of all 14 measured coefficients, typically by a third. Our checks add no k-points between the lines that a note describes, so a value can occasionally be off by several times what they show, above all where many bands cross near an edge, as in a supercell."}, "notes": ["r²SCAN puts lutetium's filled 4f level too high, which may make the holes too heavy. In our tests on 66 wide-gap oxides of Lu, their conductivity mass in r²SCAN was typically 1.5 times that on HSE06's bands, and in 20 it was over twice that.", "Each mass is that of one parabolic band with as many holes and the same conductivity or Seebeck coefficient.", "The values without an axis are for grains of all orientations side by side. In so low a symmetry the axes are the conductivity's principal ones, which are found anew at each doping and temperature.", "While one sign of carrier conducts, the coefficient depends on how the relaxation time changes with energy, and not on its length. The second set of values has scattering in proportion to the density of states, which in doped crystals missed measurements by more, nearly always falling short, and sometimes had the wrong sign.", "Doping only moves the Fermi level in the static crystal's bands, which is crude at 10²¹ per cm³. Phonon drag and polarons are left out, and whether the crystal can be so doped or so heated isn't calculated.", "The remaining notes are on the crystal's structure and ground state.", "The gap in r²SCAN is typically 20 to 30% too narrow, by our tests."], "caution": "Some of these results are doubtful; see the notes after them.", "structure": {"cell": {"a": 4.703, "b": 10.629, "c": 5.492, "beta": 96.25}, "sites": [["Lu", "4e", 0.3912, 0.1512, 0.5925], ["Si", "4e", 0.1396, 0.613, 0.3534], ["O", "2a", 0, 0, 0], ["O", "4e", 0.1198, 0.2045, 0.2567], ["O", "4e", 0.2958, 0.5504, 0.1301], ["O", "4e", 0.3779, 0.684, 0.5412]], "relaxed_in": "r²SCAN", "starting_structure": "a calculated one from the Open Quantum Materials Database"}, "values": {"net_doping_per_cm3": [1e+18, 1e+19, 1e+20, 1e+21], "seebeck_coefficient_microvolt_per_K": {"300 K": [694, 496, 303, 137], "600 K": [802, 604, 406, 215], "900 K": [853, 655, 456, 261]}, "seebeck_coefficient_with_scattering_by_density_of_states_microvolt_per_K": {"300 K": [598, 401, 208, 49], "600 K": [718, 519, 322, 134], "900 K": [782, 584, 386, 192]}, "seebeck_coefficient_by_axis_microvolt_per_K": {"best conducting": {"300 K": [693, 495, 302, 135], "600 K": [795, 597, 399, 207], "900 K": [843, 644, 446, 250]}, "second": {"300 K": [703, 505, 312, 144], "600 K": [806, 607, 410, 218], "900 K": [null, null, null, null]}, "third": {"300 K": [687, 489, 296, 135], "600 K": [820, 622, 425, 239], "900 K": [878, 680, 482, null]}}, "conductivity_over_relaxation_time_1e18_per_ohm_m_s": {"300 K": [0.0073, 0.073, 0.71, 5.5], "600 K": [0.0038, 0.038, 0.38, 3.3], "900 K": [0.0024, 0.024, 0.24, 2.3]}, "conductivity_over_relaxation_time_by_axis_1e18_per_ohm_m_s": {"best conducting": {"300 K": [0.014, 0.14, 1.3, 10], "600 K": [0.007, 0.069, 0.68, 6.0], "900 K": [0.0043, 0.043, 0.42, 3.9]}, "second": {"300 K": [0.0043, 0.043, 0.42, 3.4], "600 K": [0.0024, 0.024, 0.23, 2.1], "900 K": [null, null, null, null]}, "third": {"300 K": [0.0039, 0.039, 0.38, 2.7], "600 K": [0.0021, 0.021, 0.21, 1.9], "900 K": [0.0015, 0.015, 0.15, 1.4]}}, "fermi_level_below_the_valence_band_top_eV": {"300 K": [-0.14, -0.08, -0.02, 0.05], "600 K": [-0.37, -0.25, -0.13, 0.0], "900 K": [-0.62, -0.44, -0.26, -0.08]}, "conductivity_mass_in_electron_masses": {"300 K": [3.8, 3.9, 4.0, 5.1], "600 K": [7.4, 7.4, 7.5, 8.4], "900 K": [12, 12, 12, 12]}, "seebeck_mass_in_electron_masses": {"300 K": [4.7, 4.7, 4.8, 5.4], "600 K": [5.4, 5.4, 5.5, 5.5], "900 K": [5.4, 5.4, 5.4, 5.3]}, "highest_power_factor_over_relaxation_time_1e10_W_per_m_K2_s": {"300 K": 10, "600 K": 16, "900 K": 15}, "doping_at_that_power_factor_per_cm3": {"300 K": 7e+20, "600 K": 1e+21, "900 K": 1e+21}, "seebeck_coefficient_at_that_power_factor_microvolt_per_K": {"300 K": 159, "600 K": 215, "900 K": 261}, "gap_of_these_bands_eV": 5.4}, "ground_state": {"method": "r²SCAN", "program": "dft", "energy_above_hull_meV_per_atom": 0, "magnetic_order": "none"}, "notes_on_the_results": {"notes": ["The bands have a gap of 5.40 eV, against a gap of 5.49 eV without spin–orbit coupling.", "Within 0.3 eV of their top, the valence bands have maxima at Γ (one valley), at the zone-boundary point k = (0.5, 0, 0) (one valley, 0.02 eV lower), at the zone-boundary point k = (0, 0.5, 0) (one valley, 0.07 eV lower), at the zone-boundary point k = (0.5, 0, 0) (one valley, 0.08 eV lower) and further off at other points. Here k is in the reciprocal axes of the conventional cell. Valleys with a barrier of under 15 meV between them count as one. Where two bands cross, the interpolation can make the crossing look like a valley.", "The sums count the calculated bands' states within 1.2 eV of the band edges, with BoltzTraP2's limit on the Fermi function's argument (fd._FD_XMAX) set to 60. For the second set, our script finds the mean squared velocity at each energy in bins of 0.005 meV, on up to eight randomly shifted k-meshes.", "BoltzTraP2 interpolated the bands from 403 k-points that symmetry leaves distinct, and misses further points near the edges by about 1 meV. The crystal's lattice planes lie up to 10.6 Å apart, so each k-point near a band edge was put on a line of 12 across the zone, at right angles to those planes. As a check, the sums were repeated with lines of half as many, and with a Fourier series that is smoother from one line to the next, each time with other random shifts. That changes the given tables of Seebeck coefficients and conductivities by 5% or less, with a coefficient's size taken as at least 86 μV/K and at most 500. Any that it changes by over 5%, or doesn't give, is null, as is an axis's coefficient wherever its conductivity is. So is any mass or power factor that rests on one, or itself changes by over 10%, or whose best doping isn't settled.", "The highest power factor is sought among the dopings of 10¹⁷ to 10²¹ per cm³ that give the coefficient the carriers' own sign, and leave the Fermi level within 0.5 eV of the gap. At 600 and 900 K it is still rising at one of those limits."]}, "run_times": {"this_property": ["r²SCAN+SOC single point with band energies, 3 runs (22 atoms, 40 k-points): from 32 s (bands at 42 k-points) to 43 s (bands at 87 k-points) on 16 vCPUs (AMD EPYC), summing to 1.8 min.", "r²SCAN+SOC single point with band energies, 2 runs (22 atoms, 40 k-points, bands at 128 k-points): 58 to 73 s each on 16 vCPUs (Intel Xeon).", "BoltzTraP2, band interpolation and Boltzmann transport, 3 runs (22 atoms, 27 bands): from 29 s to 39 s (both of those: 403 irreducible k-points) on 4 vCPUs (AMD EPYC), summing to 1.8 min.", "BoltzTraP2, band interpolation and search for valleys (22 atoms, 27 bands, 153 irreducible k-points): 2 s on 4 vCPUs (AMD EPYC).", "Together these used 71 vCPU-minutes."]}}